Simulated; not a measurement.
{"property": "capture of carriers at a defect's level", "host": "bixbyite Y₂O₃", "formula": "Y2O3", "space_group": "Ia-3", "defect": "Zr on a site of Y", "symbol": "Zr_Y", "level": "(0/-1)", "lies_on": "site 2 of Y's 2 kinds (6 O at a mean 2.28 Å in the crystal)", "method": "Every value is calculated by DFT, and not measured, in our plane-wave PAW DFT code. Each is under its method's name: the screened hybrid HSE06; DD-r²SCAN, which is r²SCAN with a share of 1/ε∞ = 0.267 of unscreened exact exchange; the middle-range hybrid HISS; or plain r²SCAN, whose gap is too narrow. The cell has 160 sites, on r²SCAN's lattice, with one mean-value k-point and smooth cutoffs centred on 510 eV (HSE06 and HISS) and 540 eV (DD-r²SCAN and r²SCAN). Each charge's start came from a search of many sites, shapes and spins in r²SCAN and HSE06, on an earlier build. HSE06 relaxed those starts. To find two states that a downhill path joins, one charge's structure is then given the other charge and relaxed. Each method relaxed both states at those spins, and followed each along the line through the minima, with closed shells kept unpolarised. Lower electronic states were searched for at both minima's structures, and not at the other points. The points take a looser SCF tolerance than the default, which moved a test's energy by under 0.2 meV. Where the carrier leaves its orbital on the defect, the difference of the two curves is extended as a straight line. Levels have Kumagai and Oba's correction (Phys. Rev. B 89, 195205), and count from that method's own band edges. The ions beyond the cell are added, as a second vibration that a point charge displaces, to the relaxation energies, Huang–Rhys factors, light, barriers and cross-sections. Cross-sections follow Alkauskas, Yan and Van de Walle (Phys. Rev. B 90, 075202), on each method's anharmonic curves. All take HSE06's electron–phonon coupling with the bands within 26 meV of the edge, uncorrected for the cell's charge, and a point charge's Sommerfeld factor at HSE06's harmonic mean mass. That analysis is by our own code. There is no spin–orbit coupling, dispersion term, vibrational entropy or narrowing of the gap by vibrations.", "lab_check": {"result": "This kind missed most of the marks that were set before it was compared with measurements. Only its levels passed. The figures are HSE06's, mostly for Si, Ge and GaN, and no gate oxide or silicon nitride was checked.", "levels": "Passed in HSE06 and DD-r²SCAN, and missed in the other two. 55 of 57 were found, and missed by 0.13 eV on average (10% of the gap), and by up to 0.67. DD-r²SCAN's missed by 0.13, HISS's by 0.18 and r²SCAN's by 0.28. Differences within a host missed by 0.14 eV, which is 90% of their mean size, though those over 0.2 eV had the right sign in 93% of pairs. The only three in oxides (Ga₂O₃ and ZnO) were all about 0.4 eV too shallow (34 to 71% of their depth). HSE06's gaps of GaN and AlN are 8% too narrow, and the other hybrids' 5 to 16% too wide. Oxides' gaps may be further off.", "relaxation_energies": "Missed. 20 were too large by 0.17 eV on average (53% of the measured mean), as an offset and not a factor, and the other hybrids' were larger still. In GaN about 0.07 eV of that comes from how the measured ones are defined. Changes within a host were good to 28%, and those over 0.1 eV had the right sign in 96% of pairs. Ten phonon energies were 37% too low, largely as they leave out the ions beyond the cell.", "light": "Missed. All 16 energies were too low, by 0.45 eV on average (17%; DD-r²SCAN's missed by 12% and HISS's by 11%) and by up to 1.3 in ZnO, though changes over 0.2 eV within a host all had the right sign. Ten widths in GaN were within 11% on average, but their order was unreliable.", "cross_sections": "Missed badly. 30 of 44 got a value. The 16 that release under three times their relaxation energy were off by a median factor of 10, and by up to 10⁵. The other 14 were off by a median factor of about 6,000, and by up to 10¹⁰ or more, nearly all too low, as were all 7 at attractive centres.", "barriers": "Missed. The cross-sections' own had a value for only 11, which missed by 0.02 eV on average, or as much as their size. Of the 16 classical barriers on the curves, 8 were under 0.1 eV, and the rest were 0.12 to 2.3 eV. So a high barrier or a small cross-section here doesn't show that the real capture is slow."}, "known_error": "A random sample, of 69 levels of 25 defects, was repeated in HSE06 in a cell about twice as large, at one k-point. In gaps over 2 eV the levels moved by 0.3% of the gap on average, the relaxation energies by 1.5% of their mean and the barriers by 5% of theirs. In narrower gaps those were 1.3%, 7% and 27%, the last mostly in a few cases. Cross-sections typically moved under twofold, but at worst by over 10⁵ (in Ge). By the later, fuller set of those repeats, about one in nine distances between the minima, and one in seven Huang–Rhys factors, moved by 10% or more. Searching 26 crossings in all coordinates changed their barriers by about 20% of their mean, and lowered 5 by over 0.1 eV. In a small cell, VASP's HSE06 repeated 172 sums of the two relaxation energies to 0.3% of their mean in the wider gaps, and to 0.5% in the narrower. In one more it ended in another electronic state, and was 55% higher. A barrier that rests on an extended curve is rough. Searching 61 defects again, with three times the random moves, found a lower state at 7 of their 183 stable charges (4%).", "definitions": "Q is the mass-weighted distance along the straight line from the higher charge's minimum (x = 0) to the lower's (x = 1). A charge's relaxation energy is its energy at the other's structure above its own minimum. Its phonon energy is from the cell's curvature along Q about that minimum, and its Huang–Rhys factor counts the phonons in its relaxation. A barrier on the curves is the least classical energy at which the two states meet, with the carrier at its band's edge. Tunnelling or a crossing off the line can make a real activation energy far lower, and a repulsive centre's field adds to it. Marcus's is (released − λ)²/4λ, for the mean relaxation energy λ, where the two are within twofold. A capture is inverted if it releases more than the final charge's relaxation energy. Light's energies are vertical ones, between the level and that band's edge. They're given where they lie in the gap and both charges keep the carrier on the defect, and don't show that it glows. A width is at half height, for a Gaussian. It takes one vibration along the line for all those in the cell, and so is narrower than they would give wherever soft and stiff ones both take part. A cross-section is for direct capture by many phonons alone, into one final structure, and is the coefficient over √(3kT/m), with the density-of-states mass. It leaves out capture through excited or hydrogen-like states, other vibrations, Auger capture and light, so a real one can be far larger. The carrier is taken to be in its band, though many oxides trap holes by themselves. A host's atom between the sites, with an empty site beside it, has sometimes just swung aside by about 1 Å, with its bonds whole. A small v is a vacancy.", "notes_with_values_in_HSE06_unless_they_name_another_method": ["In this host HSE06 traps a hole with no defect, about 0.13 eV from its band's edge. So a defect binds one only by as much as its level is deeper than that.", "Some of these results are doubtful; see the notes after them."], "band_gap_eV": {"HSE06": 5.66, "DD-r²SCAN": 6.82, "HISS": 6.42, "r²SCAN": 4.67}, "level_above_valence_band_eV": {"HSE06": 5.25, "DD-r²SCAN": 6.08, "HISS": 5.98, "r²SCAN": 4.53}, "distance_between_the_minima_u½Å": {"HSE06": 3.21, "DD-r²SCAN": 3.13, "HISS": 3.16, "r²SCAN": 2.8}, "longest_move_of_an_atom_Å": {"HSE06": 0.3, "DD-r²SCAN": 0.3, "HISS": 0.3, "r²SCAN": 0.23}, "part_of_each_relaxation_energy_from_ions_beyond_the_cell_eV": 0.29, "states": [{"charge": 0, "net_spin_μB": 1, "structure_in_HSE06": "One Zr lies on a 6-fold site of Y, with 6 O at 2.12 to 2.29 Å.", "relaxation_energy_eV": {"HSE06": 1.16, "DD-r²SCAN": 1.19, "HISS": 1.23, "r²SCAN": 1.05}, "phonon_energy_meV": {"HSE06": 30, "DD-r²SCAN": 31, "HISS": 31, "r²SCAN": 31}, "Huang_Rhys_factor": {"HSE06": 33.0, "DD-r²SCAN": 33.0, "HISS": 34.0, "r²SCAN": 29.0}}, {"charge": -1, "net_spin_μB": 0, "structure_in_HSE06": "One Zr lies 0.41 Å from a 6-fold site of Y, with 6 O at 2.10 to 2.83 Å.", "relaxation_is_a_rough_one_from_an_extended_curve_in": "r²SCAN", "relaxation_energy_eV": {"HSE06": 0.96, "DD-r²SCAN": 1.04, "HISS": 1.03, "r²SCAN": 0.82}, "phonon_energy_meV": {"HSE06": 26, "DD-r²SCAN": 27, "HISS": 27, "r²SCAN": 26}, "Huang_Rhys_factor": {"HSE06": 30.0, "DD-r²SCAN": 32.0, "HISS": 31.0, "r²SCAN": 24.0}}], "electron_capture": {"reaction": "Zr_Y(0) + e⁻ → Zr_Y(-1)", "centre": "neutral", "energy_released_eV": {"HSE06": 0.41, "DD-r²SCAN": 0.74, "HISS": 0.44, "r²SCAN": 0.14}, "barrier_on_the_curves_eV": {"DD-r²SCAN": 0.03}, "Marcus's_barrier_eV": {"HSE06": 0.1, "DD-r²SCAN": 0.03, "HISS": 0.11, "r²SCAN": 0.17}, "absorbed_light_that_frees_the_carrier_eV": {"HSE06": 1.57, "DD-r²SCAN": 1.93, "HISS": 1.66, "r²SCAN": 1.19}, "direct_multiphonon_cross_section_at_300_K_cm²": {"HSE06": 1.6e-15, "DD-r²SCAN": 2.8e-14, "HISS": 1.2e-15, "r²SCAN": 7.7e-17}, "its_range_among_the_hybrids_in_decades": 1.4, "in_HSE06": {"coupling_eV_per_u½Å": 0.058, "coupling_taken_at": "Zr_Y(-1)", "Sommerfeld_factor_at_300_K": 1.0, "coefficient_at_300_K_cm³_per_s": 2.5e-08, "cross_section_cm²": {"150 K": 4.3e-16, "450 K": 3e-15}, "its_activation_energy_near_300_K_eV": 0.05}}, "hole_capture": {"reaction": "Zr_Y(-1) + h⁺ → Zr_Y(0)", "centre": "attractive", "energy_released_eV": {"HSE06": 5.25, "DD-r²SCAN": 6.08, "HISS": 5.98, "r²SCAN": 4.53}, "barrier_on_the_curves_eV": {"HSE06": "over 2.5", "DD-r²SCAN": "over 2.5", "HISS": "over 2.5", "r²SCAN": "over 2.5"}, "Marcus's_barrier_eV": {"HSE06": "over 2.5", "DD-r²SCAN": "over 2.5", "HISS": "over 2.5", "r²SCAN": "over 2.5"}, "emitted_light_eV": {"HSE06": 4.09, "DD-r²SCAN": 4.88, "HISS": 4.76, "r²SCAN": 3.48}, "its_width_at_0_K_eV": {"HSE06": 0.49, "DD-r²SCAN": 0.5, "HISS": 0.5, "r²SCAN": 0.49}, "doubts_on_the_cross_section": "In HSE06 the capture releases over three times its relaxation energy, where one vibration gives far too little, and other routes usually take over. An attractive centre often captures much faster through its hydrogen-like states.", "direct_multiphonon_cross_section_at_300_K_cm²": {"HSE06": "under 1e-24", "DD-r²SCAN": "under 1e-24", "HISS": "under 1e-24", "r²SCAN": "under 1e-24"}, "in_HSE06": {"coupling_eV_per_u½Å": 0.022, "coupling_taken_at": "Zr_Y(0)", "Sommerfeld_factor_at_300_K": 20.0}}, "agreement_between_methods": {"the_level_lies": {"in the gap's upper half": "HSE06, DD-r²SCAN, HISS and r²SCAN"}, "the_lower_barrier_on_the_curves_is": {"the electron's": "HSE06, DD-r²SCAN, HISS and r²SCAN"}, "the_electron's_capture_is": {"not inverted": "HSE06, DD-r²SCAN, HISS and r²SCAN"}, "the_hole's_capture_is": {"inverted": "HSE06, DD-r²SCAN, HISS and r²SCAN"}, "range_of_λ_among_the_hybrids_as_percent_of_its_mean": 6}, "atoms_in_HSE06": {"orbital_that_takes_the_carrier": "By Löwdin's projections at x = 0.5 and one k-point, which can make like atoms differ, it has 35% on Zr1 (mostly d), 15% on Y3 (mostly d), 15% on Y2 (mostly d) and 13% on Y4 (mostly d), and 2% on the half of the atoms that is furthest from the defect.", "bonds_and_near_distances_that_change_most_Å_from_0_to_-1": ["O6–Zr1 2.286 → 2.827", "O6–Y1 2.311 → 2.185", "Y2–O7 2.355 → 2.467", "O5–Zr1 2.252 → 2.364", "O8–Y3 2.374 → 2.482", "Y5–O6 2.287 → 2.181"], "columns": "atom | place at x = 0, in Å from the defect's middle | move to x = 1, in Å | moments at x = 0 and 1, in μB | Bader charges likewise", "nearest_atoms": ["Zr1 | 0.00 0.00 0.00 | -0.13 -0.13 0.17 | 0.31 0.00 | 2.32 1.80", "O1 | -1.48 0.90 1.21 | -0.08 0.07 0.05 | 0.04 0.00 | -1.48 -1.46", "O2 | -0.97 -1.49 -1.16 | 0.00 -0.02 -0.03 | 0.03 0.00 | -1.48 -1.47", "O3 | 1.32 -1.49 0.79 | 0.02 -0.01 -0.01 | 0.04 0.00 | -1.49 -1.47", "O4 | 1.27 1.24 1.31 | -0.04 -0.04 -0.01 | 0.00 0.00 | -1.47 -1.48", "O5 | -1.13 1.25 -1.50 | 0.00 -0.01 0.02 | 0.00 0.00 | -1.47 -1.48", "O6 | 1.62 0.76 -1.43 | 0.22 0.15 -0.15 | 0.01 0.00 | -1.48 -1.48", "Y1 | 2.73 2.32 -0.13 | -0.01 0.00 -0.02 | 0.00 0.00 | 2.25 2.24", "Y2 | -2.48 -0.37 2.84 | 0.06 -0.05 -0.04 | 0.13 0.00 | 2.19 2.13", "Y3 | 0.40 -2.87 2.46 | -0.04 0.05 -0.04 | 0.14 0.00 | 2.19 2.13", "Y4 | -2.49 -2.88 -0.04 | 0.03 0.03 0.04 | 0.12 0.00 | 2.20 2.15", "Y5 | 2.74 -0.32 -3.10 | 0.03 0.02 -0.03 | 0.00 0.00 | 2.23 2.23", "O7 | -3.92 1.30 3.68 | -0.01 0.03 0.01 | 0.00 0.00 | -1.49 -1.49", "O8 | 1.24 -4.33 4.13 | 0.02 -0.02 0.03 | 0.00 0.00 | -1.49 -1.49"]}, "curves_in_HSE06": {"columns": "x | Q in u½Å | the cell's energy in eV above its own minimum, of Zr_Y(0) | of Zr_Y(-1). Brackets mark a point that the curve leaves out, as one charge's electrons are changing their state there or before it, and a dash one that wasn't obtained.", "points": ["-1.28 | -4.11 | 3.429 | –", "-0.91 | -2.92 | 1.337 | –", "-0.65 | -2.09 | 0.651 | (1.464)", "-0.38 | -1.22 | 0.191 | (1.097)", "0.00 | 0.00 | 0.000 | 0.668", "0.25 | 0.80 | 0.063 | 0.404", "0.50 | 1.61 | 0.236 | 0.189", "0.75 | 2.41 | 0.505 | 0.049", "1.00 | 3.21 | 0.869 | 0.000", "1.43 | 4.58 | 1.708 | 0.158", "1.82 | 5.85 | 2.761 | 0.617", "2.22 | 7.12 | 4.101 | 1.413", "2.63 | 8.43 | 5.796 | 2.612"]}, "host_crystal": {"primitive_cell_Å": ["5.3045 5.3045 5.3045", "5.3045 -5.3045 -5.3045", "-5.3045 5.3045 -5.3045"], "supercell_matrix": [[-1, 1, 0], [0, -1, 1], [1, 2, 1]], "nearest_image_Å": 15, "means_over_directions_in_r²SCAN": {"optical_permittivity": 3.75, "static_permittivity": 12.8, "mean_longitudinal_optical_phonon_meV": 74}, "masses_of_one_band_and_valley_in_HSE06": {"electron": {"density_of_states": 0.52, "harmonic_mean": 0.52}, "hole": {"density_of_states": 2.9, "harmonic_mean": 2.5}}}, "notes_on_the_results": {"notes_with_values_in_HSE06_unless_they_name_another_method": ["This Zr_Y(0) lies 0.07 eV above the lowest that was found at that charge, which lies on site 1 of Y's 2 kinds (6 O at a mean 2.28 Å in the crystal). The level between the two charges' lowest states, which needs a change of site, is at 5.32 eV from the valence band's edge."]}, "run_times": ["HSE06 relaxation and search for lower electronic states in our DFT code, 4 runs (160 atoms): 37 to 57 s each on one H100.", "HSE06 in our DFT code: both charges' relaxations, the points of both curves, and the searches for lower electronic states (160 atoms): 275 s on one H100.", "HSE06 relaxation of the perfect supercell, and band edges in the primitive cell, in our DFT code (160 atoms): 20 s on one H200.", "HSE06 electron–phonon couplings with the band edges in our DFT code (160 atoms): 334 s on one H100.", "DD-r²SCAN in our DFT code: both charges' relaxations, the points of both curves, and the searches for lower electronic states (160 atoms): 423 s on one H100.", "DD-r²SCAN relaxation of the perfect supercell, and band edges in the primitive cell, in our DFT code (160 atoms): 20 s on one H200.", "HISS in our DFT code: both charges' relaxations, the points of both curves, and the searches for lower electronic states (160 atoms): 394 s on one H100.", "HISS relaxation of the perfect supercell, and band edges in the primitive cell, in our DFT code (160 atoms): 37 s on one H200.", "r²SCAN in our DFT code: both charges' relaxations, the points of both curves, and the searches for lower electronic states (160 atoms): 1,727 s on 32 vCPUs (AMD EPYC 9755).", "r²SCAN relaxation of the perfect supercell, and band edges in the primitive cell, in our DFT code (160 atoms): 18 s on 32 vCPUs (AMD EPYC)."]}